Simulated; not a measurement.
{"formula": "Ba5SrAg4", "space_group": "C2/m", "property": "magnetic ground state among collinear orders", "method": {"name": "r²SCAN", "program": "dft", "known_error": "On metals with no moment on V to Ni or in an f shell in our tests, it told rightly whether a magnet has a net moment or is an antiferromagnet in 4 of 7, gave moments to 7 of 18 that have no magnetic order, and made weak magnets' moments several times too large. Its competing phases and elements may have used any of our builds. Put on one zero, their energies agreed within 0.13 meV per atom in nine of ten, but about one magnetic run in fifty ended in another state."}, "notes": ["The moments are spins alone, and a site's is that within a sphere whose radius is about 0.4 of its atom's shortest bond.", "A label such as Ag1 counts that element's sites, in the structure's order."], "caution": "Some of these results are doubtful; see the notes after them.", "values": {"magnetic_order": "antiferromagnetic", "kind_of_order_is_decided_in_this_method": true, "net_moment_μB_per_formula_unit": 0.0, "site_moments_μB": {"Ag1": [0.05, -0.05], "Ag2": [0.06, -0.06]}, "list_of_orders": [{"order": "the ground state's order", "energy_meV_per_magnetic_atom": -5.8}, {"order": "no moments", "energy_meV_per_magnetic_atom": 0}]}, "structure": {"cell": {"a": 17.26, "b": 5.683, "c": 8.065, "beta": 90.8}, "sites": [["Ba", "2a", 0, 0, 0], ["Ba", "4i", 0.3338, 0, 0.4966], ["Ba", "4i", 0.3372, 0, 0.9981], ["Sr", "2c", 0, 0, 0.5], ["Ag", "4i", 0.1649, 0, 0.7492], ["Ag", "4i", 0.4996, 0, 0.7351]], "relaxed_in": "r²SCAN", "starting_structure": "a calculated one from the Alexandria database"}, "ground_state": {"method": "r²SCAN", "program": "dft", "energy_above_hull_meV_per_atom": 54}, "notes_on_the_results": {"notes": ["By their coarse meshes of k-points, the list's energies can be several meV off.", "Spins are opposed in all of the Ag2–Ag2 pairs at 3.79 Å and in none of the Ag1–Ag2 pairs at 4.03 Å. The spins form alternating (001) layers, 3.9 to 4.2 Å apart. Only some starts reach its moments, and DFT often gives such a metal moments that the real one lacks, so this one's may not be real.", "This is the lowest state found from eight collinear starts. The list's distances and energies, per Ag, are from rougher runs with fewer k-points, on the structure relaxed from parallel spins. With the two compared states relaxed and with the full k-points, this state lies 5.3 meV per Ag below the state without moments."]}}